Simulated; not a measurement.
{"formula": "Ni(O2)F", "space_group": "C222_1", "property": "magnetic moments under pressure", "method": {"name": "r²SCAN+U (U = 2.4 eV on Ni), from cells of slightly less and more volume with the shape and atoms relaxed, at 0 K", "program": "dft", "known_error": "In our tests of r²SCAN on three strongly magnetic metals, the net moment's fall with pressure was within 12% of the measured one in two of them, but three times too small in YFe₂, and in 29 crystals whose d ln m/d ln V was 1 or more, another meta-GGA found no magnetic order in half, and typically differed by a factor of two in the rest."}, "notes": ["The remaining notes are on the crystal's structure and ground state.", "The crystal's O₂ or O₃ groups have unpaired electrons, which r²SCAN+U spreads into a band. The superoxides of K, Rb and Cs are really insulators (Kováčik et al., 2012, arXiv:1206.1423), and this crystal may well be one too.", "r²SCAN+U can choose the wrong magnetic order, or give one to a crystal that really has none."], "caution": "The crystal's structure or ground state is in some doubt; see the notes after the results.", "structure": {"cell": {"a": 5.266, "b": 6.251, "c": 4.828}, "sites": [["Ni", "4b", 0, 0.1991, 0.25], ["O", "8c", 0.158, 0.3954, 0.9788], ["F", "4a", 0.1514, 0, 0]], "relaxed_in": "r²SCAN+U (U = 2.4 eV on Ni)", "starting_structure": "a calculated one from the Alexandria database"}, "values": {"log_moment_slope_with_log_volume": 0.72, "hydrostatic_bulk_modulus_GPa": 90.7}, "ground_state": {"method": "r²SCAN+U", "program": "dft", "energy_above_hull_meV_per_atom": 190, "magnetic_order": "ferromagnetic"}, "notes_on_the_results": {"notes": ["With 2% less and more volume (steps of 0.02 in ln V), and the shape and atoms relaxed, in the same magnetic order, the pressure changes by +1.92 and −1.71 GPa, which is a bulk modulus of 90.7 GPa. Each 1% of volume changes a by 0.51%, b by 0.23% and c by 0.25%.", "The integral of the spin density's size, which is 0.59 μB per atom, changes by −1.48% when squeezed and by +1.41% when stretched, so d ln m/d ln V is 0.72. The net moment doesn't change.", "The remaining notes are on the crystal's structure and ground state.", "Another structure of this formula, one from Alexandria in space group Pmn2_1, lies 82 meV per atom below the crystal."]}, "run_times": {"this_property": ["r²SCAN+U relaxation in a fixed cell, 6 runs (8 atoms, 1,152 k-points, spin-polarised): from 23 s (2 steps) to 47 s (4 steps) on 16 vCPUs (AMD EPYC), summing to 3.4 min."]}}